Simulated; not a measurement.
{"formula": "KIrF5", "space_group": "C2/c", "property": "magnetic ground state among collinear orders", "method": {"name": "r²SCAN", "program": "The DFT code, and the DFT code for spin–orbit coupling, in r²SCAN's locally collinear form", "known_error": "On insulators without a U in our tests, it told rightly whether a magnet has a net moment or is an antiferromagnet in 124 of 135, missed measured ordered moments by 0.4 μB on average, and gave an order to 9 of 22 that really have none. Its competing phases and elements may have used any of our builds. Put on one zero, their energies agreed within 0.13 meV per atom in nine of ten, but about one magnetic run in fifty ended in another state."}, "notes": ["The moments are spins alone, and a site's is that within a sphere whose radius is about 0.4 of its atom's shortest bond. That holds only a third to three quarters of a 4d or 5d ion's spin.", "A label such as F2 counts that element's sites, in the structure's order.", "The values with spin–orbit coupling rest on a further run, with no atom moved and the spins started along c. All the others leave it out.", "The magnetic orders were compared without spin–orbit coupling, which is strong on Ir, and can change which is lowest."], "caution": "Some of these results are doubtful; see the notes after them.", "structure": {"cell": {"a": 7.581, "b": 7.656, "c": 7.387, "beta": 94.11}, "sites": [["K", "4e", 0, 0.4708, 0.25], ["Ir", "4a", 0, 0, 0], ["F", "4e", 0, 0.1026, 0.25], ["F", "8f", -0.0675, 0.2325, 0.9286], ["F", "8f", 0.2453, -0.0579, 0.489]], "relaxed_in": "r²SCAN", "starting_structure": "a calculated one from the Alexandria database"}, "values": {"magnetic_order": "antiferromagnetic", "kind_of_order_is_decided_in_this_method": true, "net_moment_μB_per_formula_unit": 0.0, "site_moments_μB": {"Ir": [0.49, -0.49], "F2": [0.07, -0.07], "F3": [0.06, -0.06]}, "with_spin_orbit": {"sizes_of_spin_moments_μB": {"Ir": 0.37}}, "without_it_on_the_same_k_points": {"sizes_of_spin_moments_μB": {"Ir": 0.5}}, "list_of_orders": [{"order": "the ground state's order (spins opposed in all of the Ir–Ir pairs at 3.69 Å and all at 5.39 Å)", "energy_meV_per_magnetic_atom": -1.0}, {"order": "spins opposed in half of the Ir–Ir pairs at 3.69 Å and all at 5.39 Å", "energy_meV_per_magnetic_atom": -0.8}, {"order": "spins opposed in none of the Ir–Ir pairs at 3.69 Å and all at 5.39 Å", "energy_meV_per_magnetic_atom": -0.6}, {"order": "spins opposed in all of the Ir–Ir pairs at 3.69 Å and none at 5.39 Å", "energy_meV_per_magnetic_atom": -0.4}, {"order": "parallel spins", "energy_meV_per_magnetic_atom": 0}]}, "ground_state": {"method": "r²SCAN", "program": "The DFT code, and the DFT code for spin–orbit coupling, in r²SCAN's locally collinear form", "energy_above_hull_meV_per_atom": 0}, "notes_on_the_results": {"notes": ["By their coarse meshes of k-points, the list's energies can be several meV off.", "The crystal's relaxation moved far from the starting structure.", "Spins are opposed in all of the Ir–Ir pairs at 3.69 Å. The spins form alternating (1 0 −1) layers, 2.7 Å apart.", "This is the lowest state found from 12 collinear starts. The list's distances and energies, per Ir, are from rougher runs with fewer k-points, on the structure relaxed from parallel spins. With the full k-points, and relaxed only where that promised a gain, this state lies 1.0 meV per Ir below parallel spins. Relaxing this order promised next to no gain, so its structure is the one to which the parallel start relaxed. The list leaves out further states, from −0.2 up.", "Without a U, the gap in r²SCAN of a compound with moments on an open d shell can be several times too narrow.", "The two runs' gaps are 0.88 eV with the coupling and 0.92 eV without it, and the gap that is given adds that change to the ground state's own. With the coupling, single spins ended up to 22° from their starting order and axis, so its changes include that.", "With spin–orbit coupling, Ir's spin density can point many ways within each atom, and r²SCAN has no unique form for that. The run with it takes the locally collinear form, which follows the spin's direction at each point. The gap and Ir's spin can depend strongly on that choice, and on the code. The projected form, which is the DFT code's default and takes only the spin along one axis, tends to give narrower gaps, and the multicollinear form wider ones. None is known to be the most accurate.", "The integral of the spin density's size, whatever its direction, is 1.08 μB per formula unit with the coupling and 1.07 without it."]}}